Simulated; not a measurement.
{"film": "amorphous Ga₂O₃", "guest": "Tl", "charge": "+1", "method": "Plane-wave PAW DFT in our DFT code, at Γ, in fixed periodic cells with one added atom of the guest. Many starts were proposed by a learned potential, and r²SCAN found every structure here, with a cutoff of 330 eV, coarse grids and a held total spin. Energies are single points at those structures, with a free spin and the program's search for lower electronic states, in r²SCAN, r²SCAN+rVV10 and PBEsol at 570 eV, and in HSE06 and DD-PBE0 at 510 eV. (The cutoffs are smooth, and the program's warnings quote their upper ends, 10% higher.) Another method may prefer another site, spin or path than r²SCAN's. DD-PBE0 is PBE0 with 1/ε∞ of exact exchange, here 0.29. A full shell with a wide gap was tested for a magnetic state only in r²SCAN. There is no spin–orbit coupling, and no thermal or zero-point term. A cell's highest filled and lowest empty Kohn–Sham levels are given where they lie at the guest, shifted for its images, which can put them outside the gap.", "cells": "The film is modelled by 6 periodic cells, with no surface, which were chosen from 8 for a low energy and a wide gap. First the learned potential PET-MAD-S 1.6 quenched them from the melt at a median rate of about 50 K/ps, with springs to keep hot anions from pairing. r²SCAN, in an earlier build of our DFT code, then aged each by keeping whichever of over 100 local disturbances lowered it, and r²SCAN+rVV10 relaxed it to zero stress. This record uses 2 of them.", "check_against_measurements": "This film and charge haven't been checked. In the method's main check, which it missed, singly charged ions' barriers in SiO₂ and As₂Se₃ were about a quarter too low. Six looser comparisons were from 56% too low to 31% too high, and four disputed or doubtful measurements were missed by factors of 2 to 9.", "known_errors": "Cells' barriers scatter by a median 21% of their mean. A missed chain leaves a barrier too high, and a missed site too low. Searched twice as hard from another seed, 11 barriers under 2.8 eV moved by a mean of 7% (37% at worst). Higher ones are usually too high: 11 moved by a mean of 12% (39% at worst), mostly downwards. The RPA, at r²SCAN's structures, differed from 113 full shells' barriers by a mean of 4%, and VASP's r²SCAN from 14 barriers by 1%. In cells four times as large, 9 barriers at charge +1 moved by a mean of 1.4%, and 3 other saddles weren't found again. Real films have rarer and deeper traps, and other defects, than a few small cells do.", "film_alone": {"atoms_in_a_cell": {"Ga": 42, "O": 63}, "density_g_per_cm3": 5.33, "r²SCAN_permittivity_at_Γ_as_a_median_of_three_cells": {"static": 11.27, "optical": 3.47}, "gap_at_Γ_eV": {"r²SCAN": 2.6, "r²SCAN+rVV10": 2.55, "PBEsol": 1.95, "HSE06": 3.78, "DD-PBE0": 4.93}}, "definitions": "A cell's barrier is the highest top on the lowest chain of hops found that takes the guest from its lowest site to a site at least 10 Å away, and counts from the lowest site. The search, in r²SCAN, pulled the guest from the low sites in many directions, ran elastic bands between some of them, converged the saddles that mattered, and relaxed to both sides of each. The other methods were run only at the first site and r²SCAN's one or two highest tops, so they can miss their own highest. It's that atom's own barrier, with no field and no other defect. The charge is the whole cell's, and the barrier has no correction for its images. The film's strain energy is that of its atoms as they stand, with the guest taken away, over the untouched film. Its lasting change compares the last site with the first, each emptied and relaxed. Two of the film's atoms count as bonded up to 0.33 Å over their covalent radii's sum, unless both are Si, Ge, B or P and they share two or more N, O or C neighbours. A bond is listed as broken or made only if their distance also changes by over 0.5 Å, and a metal's contacts with metals, Si or Ge aren't listed.", "this_charge's_mean_energy_over_the_stablest_at_mid-gap_eV": {"r²SCAN": 0.0, "HSE06": 0.0}, "mean_barrier_eV": {"r²SCAN": 3.79, "r²SCAN+rVV10": 3.76, "PBEsol": 3.33, "HSE06": 3.88, "DD-PBE0": 3.96}, "methods_spread_percent_of_r²SCAN's": 17, "methods_agree_on_the_cells'_order": true, "rates": {"about": "log₁₀ of the rate a second of such a move, from each method's mean barrier, with an assumed prefactor of 10¹³ a second, no field, and the film and the charge unchanged. An error of 0.2 eV is 1.5 powers of ten at 400 °C.", "100 °C": {"r²SCAN": -38.2, "r²SCAN+rVV10": -37.8, "PBEsol": -32.0, "HSE06": -39.4, "DD-PBE0": -40.5, "r²SCAN's_slowest_and_fastest_cells": [-53.6, -22.8]}, "400 °C": {"r²SCAN": -15.4, "r²SCAN+rVV10": -15.2, "PBEsol": -11.9, "HSE06": -16.0, "DD-PBE0": -16.6, "r²SCAN's_slowest_and_fastest_cells": [-23.9, -6.9]}}, "by_cell": {"cell 1": {"search": "6 paths that a learned potential proposed, 605 pulls and 16 bands met 189 sites and 48 converged saddles, in 21,716 force calls, of which the last 9,273 gained little or nothing.", "barrier_eV": {"r²SCAN": 4.93, "r²SCAN+rVV10": 4.9, "PBEsol": 4.36, "HSE06": 5.0, "DD-PBE0": 5.08}, "r²SCAN": {"lowest_site": {"film's_bonds_changed": "none", "neighbours_Å": "O 2.60, O 2.68", "guest's_Bader_charge_e": 0.79, "cell's_moment_μB": 0, "highest_filled_level": {"over_the_film's_valence_edge_eV": 0.0, "share_on_the_guest": 0.26}, "film's_strain_energy_eV": 0.37, "atoms_within_3.6_Å_of_the_guest_xyz": "O -2.35 -0.39 -1.05; O 1.65 -2.10 0.24; O 0.75 -1.28 -2.28; O 2.00 0.00 2.20; O 1.16 2.28 -1.54; O 0.91 2.47 1.44; Ga 2.38 -1.63 -1.41; O -2.43 1.36 1.66; Ga -3.17 0.82 0.00; O -0.75 0.46 3.18; Ga -0.73 2.24 2.42; Ga 0.69 -0.57 3.35; Ga -2.89 -2.01 -0.39"}, "highest_top": {"distance_from_the_lowest_site_Å": 5.4, "film's_bonds_changed_since_then": {"broken": {"Ga–O": 8}, "made": {"Ga–O": 6}}, "neighbours_Å": "O 2.28, O 2.40, O 2.54, O 2.54, O 2.63, Ga 2.68, Ga 2.72", "guest's_Bader_charge_e": 0.82, "cell's_moment_μB": 0, "highest_filled_level": {"over_the_film's_valence_edge_eV": 0.87, "share_on_the_guest": 0.28}, "film's_strain_energy_eV": 3.76, "atoms_within_3.6_Å_of_the_guest_xyz": "O -1.23 1.07 -1.59; O 0.36 -1.89 -1.44; O 1.99 0.37 -1.53; O -0.98 1.45 1.84; O 2.24 0.40 1.33; Ga 0.79 0.74 2.45; Ga 2.57 -0.87 -0.20; O -2.40 -1.18 -0.92; Ga -1.21 -1.21 -2.38; Ga -2.87 0.68 -0.67; O 1.83 -2.32 1.01; O 0.16 -0.89 3.15; Ga 0.51 -3.25 -0.13; Ga -1.14 3.01 0.84; O 0.77 3.19 0.66; O -0.84 -3.16 1.16; Ga -0.55 2.62 -2.31"}, "hops": [{"top_eV": 0.98, "neighbours_at_the_top_Å": "O 2.60, O 2.65", "next_site_eV": 0.65, "neighbours_there_Å": "O 2.52, O 2.52, O 2.60, O 2.65", "guest_moves_Å": 1.5, "film's_largest_move_Å": 1.7, "lesser_sites_passed": 2}, {"top_eV": 4.93, "neighbours_at_the_top_Å": "O 2.28, O 2.40, O 2.54, O 2.54, O 2.63, Ga 2.68, Ga 2.72", "next_site_eV": 3.25, "neighbours_there_Å": "O 2.41, O 2.42, Ga 2.70, Ga 3.12", "guest_moves_Å": 6.5, "film's_largest_move_Å": 2.0, "lesser_sites_passed": 1}, {"top_eV": 4.83, "neighbours_at_the_top_Å": "O 2.36, O 2.48, O 2.59, Ga 2.69, Ga 2.69, Ga 2.81", "next_site_eV": 4.03, "neighbours_there_Å": "O 2.23, O 2.38, O 2.40, O 2.54, O 2.57, Ga 2.60", "guest_moves_Å": 3.5, "film's_largest_move_Å": 1.6, "lesser_sites_passed": 1}], "film's_bonds_changed_at_the_end": {"broken": {"Ga–O": 17}, "made": {"Ga–O": 10}}, "lasting_change_in_the_film_eV": 0.84}}, "cell 2": {"search": "4 paths that a learned potential proposed, 252 pulls and 13 bands met 93 sites and 30 converged saddles, in 7,493 force calls, of which the last 3,873 gained little or nothing.", "barrier_eV": {"r²SCAN": 2.65, "r²SCAN+rVV10": 2.63, "PBEsol": 2.29, "HSE06": 2.76, "DD-PBE0": 2.84}, "r²SCAN": {"lowest_site": {"film's_bonds_changed": "none", "neighbours_Å": "O 2.38, O 2.65, Ga 3.04", "guest's_Bader_charge_e": 0.78, "cell's_moment_μB": 0, "film's_strain_energy_eV": 0.54, "atoms_within_3.6_Å_of_the_guest_xyz": "O 2.30 0.54 0.31; O -1.53 1.45 1.60; O -0.08 2.67 -0.81; O -0.33 0.39 -2.75; O 0.20 -2.86 -0.04; O 0.72 -1.68 2.32; O -2.04 -1.57 1.48; Ga -1.66 -2.55 -0.03; O 2.01 -1.49 -2.08; Ga -1.07 3.01 0.67; Ga -0.87 2.15 -2.34; Ga -2.14 -0.38 -2.56; O -2.59 -1.69 -1.32; Ga -2.87 0.09 1.82; O 0.87 2.72 1.88; Ga 2.46 2.24 1.05; Ga 3.25 -0.79 1.20; Ga -0.47 1.47 3.21"}, "highest_top": {"distance_from_the_lowest_site_Å": 8.6, "film's_bonds_changed_since_then": {"broken": {"Ga–O": 1}}, "neighbours_Å": "O 2.17, O 2.62, Ga 2.95, Ga 3.06", "guest's_Bader_charge_e": 0.72, "cell's_moment_μB": 0, "highest_filled_level": {"over_the_film's_valence_edge_eV": 0.66, "share_on_the_guest": 0.24}, "film's_strain_energy_eV": 3.02, "atoms_within_3.6_Å_of_the_guest_xyz": "O 1.72 0.79 1.08; O -2.42 0.66 0.73; O 1.45 -1.54 -1.82; O 1.76 1.66 -1.40; O -0.86 2.68 -0.37; O 0.00 -1.00 2.72; O -2.30 0.09 -1.82; Ga -2.78 -0.97 -0.21; Ga 0.99 0.64 2.71; Ga -2.32 1.67 -0.82; Ga -0.11 -2.73 -1.37; O 1.11 -2.84 0.37; Ga 1.84 0.19 -2.54; O -1.78 -2.56 -0.46; Ga 2.65 -1.76 -0.46; O 0.07 0.70 -3.16; Ga 0.28 -2.67 2.01; Ga 0.91 3.24 -0.75; Ga -1.30 -0.55 -3.25"}, "hops": [{"top_eV": 2.16, "neighbours_at_the_top_Å": "O 2.28, O 2.33, O 2.34", "next_site_eV": 1.04, "neighbours_there_Å": "O 2.37, O 2.40, O 2.42, O 2.60, Ga 2.68", "guest_moves_Å": 4.9, "film's_largest_move_Å": 0.7, "lesser_sites_passed": 1}, {"top_eV": 2.37, "neighbours_at_the_top_Å": "O 2.23, O 2.32, O 2.55, O 2.69, Ga 2.69, Ga 3.16", "next_site_eV": 0.74, "neighbours_there_Å": "O 2.32, O 2.65, Ga 2.84", "guest_moves_Å": 1.5, "film's_largest_move_Å": 2.0, "lesser_sites_passed": 2}, {"top_eV": 1.78, "neighbours_at_the_top_Å": "O 2.36, O 2.46, O 2.68", "next_site_eV": 1.39, "neighbours_there_Å": "O 2.26, O 2.55, Ga 2.91, Ga 3.12", "guest_moves_Å": 2.9, "film's_largest_move_Å": 0.9, "lesser_sites_passed": 1}, {"top_eV": 2.65, "neighbours_at_the_top_Å": "O 2.17, O 2.62, Ga 2.95, Ga 3.06", "next_site_eV": 1.51, "neighbours_there_Å": "O 2.41, O 2.59, O 2.62, O 2.71, O 2.71, Ga 2.87", "guest_moves_Å": 0.6, "film's_largest_move_Å": 2.1, "lesser_sites_passed": 1}, {"top_eV": 2.21, "neighbours_at_the_top_Å": "O 2.42, O 2.64, Ga 2.92", "next_site_eV": 0.72, "neighbours_there_Å": "O 2.50, O 2.68", "guest_moves_Å": 1.6, "film's_largest_move_Å": 1.9, "lesser_sites_passed": 3}, {"top_eV": 2.15, "neighbours_at_the_top_Å": "O 2.43, O 2.44, Ga 2.72, Ga 2.84", "next_site_eV": 2.05, "neighbours_there_Å": "O 2.41, O 2.56, O 2.65, O 2.70, Ga 2.75, Ga 3.15", "guest_moves_Å": 3.4, "film's_largest_move_Å": 0.3}], "film's_bonds_changed_at_the_end": {"broken": {"Ga–O": 7}, "made": {"Ga–O": 9}}, "lasting_change_in_the_film_eV": 0.8}}}, "doubts": ["Some of these results are doubtful; see the notes after them."], "notes_on_the_results": {"doubts": ["In cell 2 the guest leaves the film damaged, so a lower way probably exists, which may be a collective one."]}, "run_times": ["further relaxations at one charge, in r²SCAN at the searches' cutoff, in our DFT code, 2 runs (106 atoms): 35 to 47 s each on one H100.", "a stretch of the search for hops, in r²SCAN at the searches' cutoff, in our DFT code, 5 runs (106 atoms): 284 to 992 s each on one H100.", "searches for saddles and their ends with a learned potential, and not DFT, 4 runs (106 atoms): 480 to 591 s each on one shared H100.", "saddles from proposed paths, in r²SCAN at the searches' cutoff, in our DFT code, 2 runs (106 atoms): 68 to 92 s each on one H100.", "single points in r²SCAN, with the search for lower states, in our DFT code, 7 runs (105 to 106 atoms): 103 to 393 s each on 8 vCPUs (AMD EPYC 9755).", "single points in r²SCAN, then r²SCAN+rVV10, then PBEsol, with the search for lower states, in our DFT code, 5 runs (106 atoms): 67 to 116 s each on 8 vCPUs (AMD EPYC 9755).", "single points in HSE06, then DD-PBE0, with the search for lower states, in our DFT code, 5 runs (106 atoms): 14 to 22 s each on one H100.", "relaxations of the film with the guest taken out, in r²SCAN at the searches' cutoff, in our DFT code, 2 runs (105 atoms): 353 to 460 s each on 4 vCPUs (AMD EPYC 9755).", "bands that could complete a lower chain, in r²SCAN at the searches' cutoff, in our DFT code (106 atoms): 30 s on one H100."]}